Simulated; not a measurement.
{"formula": "Al2O3", "crystal": "Al2O3", "space_group": "R-3c", "property": "how much a point defect lowers the lattice thermal conductivity", "of": {"defect": "Br on O's site", "site": "18e (0.3063, 0, 0.25)", "charge": 1, "unpaired_electrons": 0, "guest's_distance_from_that_site_in_r²SCAN_Å": 0.18, "masses_amu": {"Br": 79.9, "O": 16.0}, "1e20_per_cm3_as_percent_of_the_atoms": 0.085}, "series": ["Defects on O's site in Al2O3, at a charge of +1, as scatterers of heat", "Br on O's site in Al2O3, at each charge, as a scatterer of heat", "Br on O's site in different crystals, at a charge of +1, as a scatterer of heat"], "method": {"programs": "VASP 6.6.1 for the forces, phono3py 4.13 for three-phonon scattering and the Boltzmann equation, FourPhonon 1.3 for four-phonon scattering, and our own scripts for the sum over the three lowest branches, isotope scattering (by Tamura's formula), relaxations, force constants and T-matrix", "steps": ["The defect's spin and starting structure were taken from a separate search of ours in VASP, among several structures.", "It was relaxed in r²SCAN in supercells of 80 and 160 sites, and from r²SCAN's structure in HSE06 and in PBEsol in 80, each at that method's own lattice constants, in a uniform background charge. Its distances and stretching constants are given for the large supercell in r²SCAN, and for the small one in the other two.", "In each of those, force constants were calculated for the guest and its first neighbours, and for any far-moved or spin-bearing atoms and their neighbours, by moves of ±0.02 Å, with symmetry used for equivalent atoms. In r²SCAN's small supercell that was done for the nearest 19 atoms, out to about the second neighbours, and every method takes the outer ones' part from there. HSE06 and PBEsol take the change from the small supercell to the large one from r²SCAN. Further out, to about 8 Å, the change in the force constants comes from the defect's strain and the pure crystal's third-order constants.", "Each phonon's rate of scattering is the T-matrix's, which holds to all orders for one defect in an endless crystal (after Mingo and others, 2010). It's averaged over the defect's orientations, multiplied by the concentration, and added to the phonon's other rates. A rate that is given for a frequency is a weighted mean over the phonons within about 12% of it, each scaled to it as the fourth power (or within about 20% and as the square, for the pure crystal's). So near a sharp resonance it can be far from the rate at that very frequency. Mass and bonds interfere, so their separate parts don't add up to the whole. A resonance here is a frequency at which one scattering channel's phase shift rises through an odd multiple of π/2, where that channel scatters as strongly as it can. It may be sharp or very broad, and is counted only if the shift goes on by at least 0.1π before it falls back. The shifts are found with the crystal's spectrum smoothed over about 0.2% of its highest frequency, so a resonance that needs a sharper feature of that spectrum, such as a flat band's edge, isn't counted. In 200 tests on coarser grids of frequencies and wavevectors, 96% gave the same result within 3%. In the others the lowest resonance moved by up to 60%, or was found on only one grid.", "The pure crystal was relaxed in each method, at 0 K and with no thermal expansion. HSE06's was relaxed in r²SCAN with the hybrid's change in the forces and stress added, as found in a supercell of 80 atoms.", "Its harmonic force constants come from moving each atom by ±0.02 Å, in r²SCAN in a supercell of 160 atoms. HSE06's and PBEsol's are those, plus the method's own difference from r²SCAN in 80 atoms. Each supercell has one k-point, away from Γ, and a cutoff of 420 eV. The dipoles' long-range part has VASP's Born charges in PBEsol, and the electronic permittivity in r²SCAN from our DFT code. It's multiplied by 1.01 in HSE06 and 0.92 in PBEsol, as fitted to their distant force constants.", "Its third- and fourth-order constants were fitted to the forces in small, randomly shaken supercells, in r²SCAN and in PBEsol. HSE06 has no fit of its own. It takes r²SCAN's, with the third order multiplied by 0.99, the ratio of the two methods' cubic forces in one shaken supercell.", "The conductivity is the lattice's alone, with three-phonon, four-phonon and natural isotope scattering, and is a mean over directions unless one is named. Relaxation times were summed over a mesh of 2,535 wavevectors, except in the three lowest branches, which our own script summed over 6,000 distinct ones that crowd towards Γ. There the three- and four-phonon rates are interpolated, with the three-phonon ones near Γ calculated on meshes two and four times as fine. For longer waves than were calculated, both are taken to fall as the square of the frequency. What the full solution of the Boltzmann equation adds to the relaxation times' result was taken from a mesh of 441 wavevectors, and the tunnelling between branches was added."], "known_error": "This method missed our pass mark against measurements at 300 K. For 11 impurities that give few free carriers, r²SCAN's added thermal resistivity is typically off by a factor of 1.6, either way, where the mark was 1.5. The worst three are off by 2.5 to 3, and the conductivity itself typically by 22%. Of 21 pairs of their samples that differ clearly, 15 are in the right order. A twelfth impurity gave no result. No oxide is in that check. It's much worse for dopants that give free carriers. For five in Si, 3C-SiC and GaN, the measured added resistivity is typically four times r²SCAN's, and can be far more, probably because the carriers' own scattering is left out. So these values aren't those of a crystal with that many free carriers. The change in the force constants is cut off beyond the nearest atoms, in every method alike. Against r²SCAN's own forces for a frozen sound wave, on ten dopants, that put the bonds' part of the scattering off by about 10% in the middle of the acoustic band, and by a typical factor of 1.5 (2.7 at worst) at the lowest frequencies tested, either way. Against published calculations of 12 defects, r²SCAN's added resistivity is within 40% for nine. For three shallow dopants it's about two to four times smaller than theirs, which we haven't explained."}, "results": {"r²SCAN": {"mean_conductivity_at_300_K_without_free_carriers_W_per_m_K": {"pure": 38.8, "1e17 per cm³": 38.8, "1e18 per cm³": 38.6, "1e19 per cm³": 37.1, "1e20 per cm³": 28.4, "1e21 per cm³": 14.4}, "defects_per_cm3_that_lower_it_by": {"a tenth": 2.5e+19, "half": 4.1e+20}, "with_1e20_defects_per_cm3": {"fall_at_300_K_percent": 27, "added_thermal_resistivity_at_300_K_m_K_per_kW": 9.4, "conductivity_at_300_K_with_part_of_the_scattering_W_per_m_K": {"the change of mass alone": 32.0, "the change of the bonds alone": 31.8}, "other_conductivities_W_per_m_K": {"across c, at 300 K": {"pure": 38.9, "with_defects": 28.7}, "along c, at 300 K": {"pure": 38.7, "with_defects": 27.9}, "at 200 K": {"pure": 76.0, "with_defects": 46.4}, "at 400 K": {"pure": 26.5, "with_defects": 21.2}, "at 600 K": {"pure": 16.7, "with_defects": 14.6}, "with boundaries that limit free paths to 20 nm, at 300 K": {"pure": 13.3, "with_defects": 10.6}, "with boundaries that limit free paths to 100 nm, at 300 K": {"pure": 22.5, "with_defects": 16.3}, "with boundaries that limit free paths to 1000 nm, at 300 K": {"pure": 32.2, "with_defects": 22.6}}, "below_which_half_of_the_heat_is_carried_by_relaxation_times_at_300_K": {"frequency_THz": {"pure": 5.1}, "free_path_nm": {"pure": 53}}, "mean_scattering_rates_of_phonons_at_300_K_per_ns": {"2 THz": {"by_the_defects": 1.1, "by_their_mass_alone": 0.47, "by_their_bonds_alone": 0.52, "in_the_pure_crystal": 33}, "3 THz": {"by_the_defects": 8.9, "by_their_mass_alone": 3.3, "by_their_bonds_alone": 3.0, "in_the_pure_crystal": 75}, "4 THz": {"by_the_defects": 160, "by_their_mass_alone": 19, "by_their_bonds_alone": 12, "in_the_pure_crystal": 130}, "6 THz": {"by_the_defects": 230, "by_their_mass_alone": 140, "by_their_bonds_alone": 180, "in_the_pure_crystal": 260}, "8 THz": {"by_the_defects": 170, "by_their_mass_alone": 71, "by_their_bonds_alone": 170, "in_the_pure_crystal": 360}, "12 THz": {"by_the_defects": 180, "by_their_mass_alone": 30, "by_their_bonds_alone": 180, "in_the_pure_crystal": 350}}}, "lowest_resonance": {"frequency_THz": 4.1}, "the_guest's_neighbours": [{"to": "2 Al", "distance_Å": 2.18, "stretching_constant_eV_per_Å2": 14.3}, {"to": "2 Al", "distance_Å": 2.3, "stretching_constant_eV_per_Å2": 8.5}], "O's_neighbours_in_the_pure_crystal": [{"to": "2 Al", "distance_Å": 1.85, "stretching_constant_eV_per_Å2": 6.7}, {"to": "2 Al", "distance_Å": 1.97, "stretching_constant_eV_per_Å2": 1.5}], "principal_stiffnesses_against_moving_that_atom_alone_eV_per_Å2": {"Br": [11.6, 26.7, 36.6], "O in the pure crystal": [12.8, 19.9, 25.5]}}, "HSE06": {"mean_conductivity_at_300_K_without_free_carriers_W_per_m_K": {"pure": 36.7, "1e17 per cm³": 36.7, "1e18 per cm³": 36.5, "1e19 per cm³": 35.1, "1e20 per cm³": 27.1, "1e21 per cm³": 13.8}, "defects_per_cm3_that_lower_it_by": {"a tenth": 2.6e+19, "half": 4.3e+20}, "with_1e20_defects_per_cm3": {"fall_at_300_K_percent": 26, "added_thermal_resistivity_at_300_K_m_K_per_kW": 9.6, "conductivity_at_300_K_with_part_of_the_scattering_W_per_m_K": {"the change of mass alone": 30.5, "the change of the bonds alone": 30.2}, "other_conductivities_W_per_m_K": {"across c, at 300 K": {"pure": 36.7, "with_defects": 27.4}, "along c, at 300 K": {"pure": 36.6, "with_defects": 26.7}, "at 200 K": {"pure": 71.3, "with_defects": 44.1}, "at 400 K": {"pure": 25.2, "with_defects": 20.3}, "at 600 K": {"pure": 15.9, "with_defects": 13.9}, "with boundaries that limit free paths to 20 nm, at 300 K": {"pure": 12.9, "with_defects": 10.4}, "with boundaries that limit free paths to 100 nm, at 300 K": {"pure": 21.5, "with_defects": 15.7}, "with boundaries that limit free paths to 1000 nm, at 300 K": {"pure": 30.5, "with_defects": 21.7}}, "below_which_half_of_the_heat_is_carried_by_relaxation_times_at_300_K": {"frequency_THz": {"pure": 5.1}, "free_path_nm": {"pure": 51}}, "mean_scattering_rates_of_phonons_at_300_K_per_ns": {"2 THz": {"by_the_defects": 1.1, "by_their_mass_alone": 0.49, "by_their_bonds_alone": 0.58, "in_the_pure_crystal": 35}, "3 THz": {"by_the_defects": 10, "by_their_mass_alone": 3.4, "by_their_bonds_alone": 3.4, "in_the_pure_crystal": 80}, "4 THz": {"by_the_defects": 170, "by_their_mass_alone": 20, "by_their_bonds_alone": 13, "in_the_pure_crystal": 140}, "6 THz": {"by_the_defects": 220, "by_their_mass_alone": 140, "by_their_bonds_alone": 180, "in_the_pure_crystal": 280}, "8 THz": {"by_the_defects": 160, "by_their_mass_alone": 68, "by_their_bonds_alone": 170, "in_the_pure_crystal": 380}, "12 THz": {"by_the_defects": 180, "by_their_mass_alone": 30, "by_their_bonds_alone": 180, "in_the_pure_crystal": 380}}}, "lowest_resonance": {"frequency_THz": 4.0}, "the_guest's_neighbours": [{"to": "2 Al", "distance_Å": 2.18, "stretching_constant_eV_per_Å2": 14.2}, {"to": "2 Al", "distance_Å": 2.3, "stretching_constant_eV_per_Å2": 8.5}], "O's_neighbours_in_the_pure_crystal": [{"to": "2 Al", "distance_Å": 1.85, "stretching_constant_eV_per_Å2": 6.4}, {"to": "2 Al", "distance_Å": 1.97, "stretching_constant_eV_per_Å2": 1.4}], "principal_stiffnesses_against_moving_that_atom_alone_eV_per_Å2": {"Br": [11.3, 26.2, 35.9], "O in the pure crystal": [12.7, 19.8, 25.4]}}, "PBEsol": {"mean_conductivity_at_300_K_without_free_carriers_W_per_m_K": {"pure": 35.9, "1e17 per cm³": 35.9, "1e18 per cm³": 35.7, "1e19 per cm³": 34.3, "1e20 per cm³": 26.6, "1e21 per cm³": 13.5}, "defects_per_cm3_that_lower_it_by": {"a tenth": 2.6e+19, "half": 4.3e+20}, "with_1e20_defects_per_cm3": {"fall_at_300_K_percent": 26, "added_thermal_resistivity_at_300_K_m_K_per_kW": 9.8, "conductivity_at_300_K_with_part_of_the_scattering_W_per_m_K": {"the change of mass alone": 29.7, "the change of the bonds alone": 29.8}, "other_conductivities_W_per_m_K": {"across c, at 300 K": {"pure": 36.1, "with_defects": 26.9}, "along c, at 300 K": {"pure": 35.5, "with_defects": 25.9}, "at 200 K": {"pure": 69.5, "with_defects": 43.0}, "at 400 K": {"pure": 24.7, "with_defects": 19.9}, "at 600 K": {"pure": 15.6, "with_defects": 13.6}, "with boundaries that limit free paths to 20 nm, at 300 K": {"pure": 12.7, "with_defects": 10.2}, "with boundaries that limit free paths to 100 nm, at 300 K": {"pure": 21.2, "with_defects": 15.5}, "with boundaries that limit free paths to 1000 nm, at 300 K": {"pure": 29.9, "with_defects": 21.3}}, "below_which_half_of_the_heat_is_carried_by_relaxation_times_at_300_K": {"frequency_THz": {"pure": 5.0}, "free_path_nm": {"pure": 49}}, "mean_scattering_rates_of_phonons_at_300_K_per_ns": {"2 THz": {"by_the_defects": 1.2, "by_their_mass_alone": 0.54, "by_their_bonds_alone": 0.53, "in_the_pure_crystal": 36}, "3 THz": {"by_the_defects": 13, "by_their_mass_alone": 4.0, "by_their_bonds_alone": 3.1, "in_the_pure_crystal": 81}, "4 THz": {"by_the_defects": 160, "by_their_mass_alone": 27, "by_their_bonds_alone": 12, "in_the_pure_crystal": 140}, "6 THz": {"by_the_defects": 200, "by_their_mass_alone": 130, "by_their_bonds_alone": 170, "in_the_pure_crystal": 280}, "8 THz": {"by_the_defects": 150, "by_their_mass_alone": 63, "by_their_bonds_alone": 160, "in_the_pure_crystal": 360}, "12 THz": {"by_the_defects": 170, "by_their_mass_alone": 30, "by_their_bonds_alone": 170, "in_the_pure_crystal": 380}}}, "lowest_resonance": {"frequency_THz": 3.8}, "the_guest's_neighbours": [{"to": "2 Al", "distance_Å": 2.19, "stretching_constant_eV_per_Å2": 13.7}, {"to": "2 Al", "distance_Å": 2.31, "stretching_constant_eV_per_Å2": 8.3}], "O's_neighbours_in_the_pure_crystal": [{"to": "2 Al", "distance_Å": 1.86, "stretching_constant_eV_per_Å2": 6.4}, {"to": "2 Al", "distance_Å": 1.97, "stretching_constant_eV_per_Å2": 1.6}], "principal_stiffnesses_against_moving_that_atom_alone_eV_per_Å2": {"Br": [10.3, 24.6, 34.1], "O in the pure crystal": [11.6, 18.5, 23.9]}}}, "agreement": "At 300 K, 1e20 of these defects per cm³ lower the mean conductivity by 27% in r²SCAN, 26% in HSE06 and 26% in PBEsol. So the methods agree closely on the added resistivity, whose largest value is 1.04 times the smallest. Beside that of the O that it replaces, the guest's mean stiffness is 29% higher in r²SCAN, 27% higher in HSE06 and 28% higher in PBEsol. In every method the changes of mass and of the bonds scatter about equally. The lowest resonance is at 4.1 THz in r²SCAN, 4.0 THz in HSE06 and 3.8 THz in PBEsol.", "structure": {"host": {"cell_in_Å": {"r²SCAN": {"a": 4.754, "c": 12.98}, "HSE06": {"a": 4.751, "c": 12.973}, "PBEsol": {"a": 4.773, "c": 13.008}}, "sites_in_r²SCAN": [["Al", "12c", 0.0, 0.0, 0.1482], ["O", "18e", 0.3063, 0.0, 0.25]], "starting_structure": "a measured one from the Crystallography Open Database"}, "the_guest's_place_in_r²SCAN_as_fractions_of_the_cell": [0.344, 0.0, 0.25], "nearby_atoms_in_r²SCAN_in_Å_from_the_guest_with_x_along_a_and_y_in_the_plane_of_a_and_b": [["Br", 0.0, 0.0, 0.0], ["Al", 0.97, 1.66, -1.03], ["Al", 0.97, -1.66, 1.03], ["Al", -1.76, 0.05, -1.48], ["Al", -1.76, -0.05, 1.48], ["O", -2.39, 1.26, -0.02], ["O", -2.39, -1.26, 0.02], ["O", 1.53, 0.18, -2.22], ["O", 1.53, -0.18, 2.22], ["O", -0.7, 1.41, -2.22], ["O", -0.7, -1.41, 2.23], ["O", -0.93, -1.46, -2.18], ["O", -0.93, 1.46, 2.18], ["O", 2.47, -1.3, 0.05], ["O", 2.47, 1.3, -0.05], ["O", 0.03, 2.9, -0.04], ["O", 0.03, -2.9, 0.04]]}, "notes": {"on all the methods": ["These values are for this defect alone, spread at random, with no clusters or precipitates. The higher concentrations may be far more than the crystal can dissolve.", "A charged defect comes with free carriers or with other defects that balance its charge, and their own scattering is left out, as is any heat that carriers conduct. For a shallow dopant, the free carriers can scatter more than the dopant does.", "The charge's pull on the ions is included only within the supercell. In 16 tests in r²SCAN, carrying it on to 11 Å by Coulomb's law typically raised the added resistivity by about 10% (from −4 to +21%), so it's probably a little low here, unless other charges screen that pull. The rates at the lowest frequencies typically rose by half, and at most nearly threefold, while some others fell. In 56 more tests it moved the lowest resonance by over 10% in about a tenth, and at most by a factor of two.", "Spin–orbit coupling is left out.", "In r²SCAN, the added resistivity at 1e20 per cm³ changes by 0.33% without the finest mesh of wavevectors, by relaxation times, and by 0.1% if the second neighbours' own force constants come from the strain alone.", "One of the pure crystal's shear moduli can be found from its long waves in two ways, which elasticity requires to agree. As speeds of sound, they differ by 7% in r²SCAN, probably from errors in the supercell's most distant force constants. ", "The pure crystal's own force constants and scattering rates were calculated once beforehand, in 304 core-hours, which the runs below leave out.", "VASP prints its BRMIX warning once in a charged cell's first, rough run, since that starts from neutral atoms' density. That one is harmless."]}, "run_times": ["r²SCAN relaxation in VASP, 2 runs (80 to 160 atoms): 331 to 1,374 s each on 16 vCPUs (AMD EPYC).", "r²SCAN force constants in VASP, 6 runs (80 to 160 atoms): 281 to 2,188 s each on 16 vCPUs (AMD EPYC).", "the change in the force constants, and the supercell's stability, 4 runs: 1 to 3 s each on 4 vCPUs (AMD EPYC, Intel Xeon).", "the T-matrix, and the Boltzmann equation in phono3py, 3 runs: 158 to 328 s each on 16 vCPUs (AMD EPYC).", "the scattering's phase shifts, for any resonances, 3 runs: 98 to 106 s each on 16 vCPUs (AMD EPYC).", "HSE06 relaxation in VASP (80 atoms): 626 s on 16 vCPUs (Intel Xeon).", "HSE06 force constants in VASP, 3 runs (80 atoms): 2,076 to 3,199 s each on 16 vCPUs (AMD EPYC, Intel Xeon).", "PBEsol relaxation in VASP (80 atoms): 108 s on 16 vCPUs (AMD EPYC).", "PBEsol force constants in VASP (80 atoms): 956 s on 16 vCPUs (AMD EPYC)."]}